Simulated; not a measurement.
{"formula": "ZrMo2O8", "space_group": "C2/m", "property": "orbital make-up of the electronic states", "method": {"name": "r²SCAN+rVV10, with Löwdin's projections of the states", "program": "our DFT code", "known_error": "In our tests on 61 crystals, our DFT code and VASP agreed within 0.05 eV on a centre and 1 point on a share nine times in ten, but another choice of orbitals often changes a share by 10 to 60% of itself, and typically moves a centre by 0.1 eV, or by 0.3 for an early metal's d and 0.7 for a metal's p."}, "notes": ["Our DFT code projects the states on free atoms' orbitals, made orthogonal by Löwdin's method, and our own script averages over energy, so counts and shares are approximate.", "A shell's centre is the mean energy of the middle 80% of its filled states, over all its element's atoms, and its marks are the means around their 10% and 90% points. Its count includes its share of the bonds, so a formally empty shell has one too.", "What a shell has below the lowest energy that is counted, as in the 2s bands of N, O and F, is left out, so its count can be short.", "Energies are from the valence-band top, and states are counted down to −12 eV. A shell may have gaps between its marks, so its centre is a mean and needn't be a level. Weight in a distant band can pull a mark far out, and the centre too.", "The shares of the highest filled and the lowest empty state are means over any states that are degenerate with them. Those within 0.3 eV can differ, since a flatter band nearby can outweigh that state.", "The rest of the states lies in shells that aren't named, such as most elements' outer s, or in no orbital, as between the atoms. Most metals' empty p shells aren't projected on, so their neighbours' counts and shares take in part of that weight.", "The remaining notes are on the crystal's structure and ground state.", "In a wide-gap oxide of Ti, V, Nb, Ta, Mo or W, the gap in r²SCAN+rVV10 is typically 0 to 15% below the measured edge of absorption, by our tests."], "caution": "The crystal's structure or ground state is in some doubt; see the notes after the results.", "values": {"filled_shells": {"Zr 4d": {"electrons_per_atom": 1.6, "centre_eV": -3.18, "lower_mark_eV": -4.8, "upper_mark_eV": -1.2}, "Mo 4d": {"electrons_per_atom": 3.4, "centre_eV": -3.78, "lower_mark_eV": -4.8, "upper_mark_eV": -2.4}, "O 2p": {"electrons_per_atom": 4.7, "centre_eV": -2.05, "lower_mark_eV": -4.4, "upper_mark_eV": -0.4}}, "shares_within_0.3_eV_of_the_valence_band_top_percent": {"O 2p": 97, "Mo 4d": 1, "the rest": 2}, "shares_within_0.3_eV_of_the_conduction_band_bottom_percent": {"Mo 4d": 49, "Zr 4d": 29, "O 2p": 19, "the rest": 3}, "shares_of_the_highest_filled_state_percent": {"O 2p": 98, "the rest": 1}, "shares_of_the_lowest_empty_state_percent": {"Mo 4d": 48, "Zr 4d": 35, "O 2p": 16, "the rest": 2}}, "structure": {"cell": {"a": 9.713, "b": 6.024, "c": 5.384, "beta": 94.35}, "sites": [["Zr", "2a", 0, 0, 0], ["Mo", "4i", 0.3452, 0, 0.3171], ["O", "4i", 0.1612, 0, 0.2839], ["O", "4i", 0.3882, 0, 0.6324], ["O", "8j", 0.107, 0.2446, 0.8243]], "relaxed_in": "r²SCAN+rVV10", "starting_structure": "a calculated one from the Materials Project"}, "ground_state": {"method": "r²SCAN+rVV10", "program": "our DFT code", "energy_above_hull_meV_per_atom": 26, "magnetic_order": "none"}, "notes_on_the_results": {"notes": ["The remaining notes are on the crystal's structure and ground state.", "The crystal's relaxation moved far from the starting structure.", "The crystal lies 26 meV per atom above another structure of this formula, a measured one (COD 1540280) in space group C2/c."]}, "run_times": {"this_property": ["Our DFT code, r²SCAN+rVV10 single point with density of states (11 atoms, 5×5×5 k-mesh, 11×11×11 k-mesh for the density of states): 13 s on 16 vCPUs (AMD EPYC)."]}}